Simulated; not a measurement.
{"formula": "Li3NiCoMnO6", "space_group": "C2", "property": "the optical frequencies, with the atoms that move in each", "method": {"name": "lattice dynamics at Γ, starting from the crystal as relaxed in r²SCAN+D3", "program": "our DFT code", "run_in": "r²SCAN+D3", "as_run": ["Our DFT code calculated the vibrations at Γ from displacements in r²SCAN+D3, for the relaxed crystal, in its magnetic order."], "in_general": "The harmonic frequencies at the zone centre of the primitive cell are calculated in the ground state's own method and magnetic order, for a metal or an insulator. They leave out the longitudinal shift, anharmonicity and the rest of the zone, so they can't show that a crystal is stable. Against 15 or more crystals' measurements, r²SCAN's and HSE06's highest frequency was typically 2 or 3% off, more if soft. Our DFT code gives the force constants, or VASP the forces on displaced atoms, from which our own scripts take them. The scripts impose the crystal's symmetry and the acoustic sum rule, and find the modes.", "caveats": ["The real crystal has Ni, Co and Mn mixed on one site. This is an ordered model of it."]}, "notes": ["Our DFT code calculated the vibrations at Γ from displacements in r²SCAN+D3, for the relaxed crystal, in its magnetic order."], "structure": {"cell": {"a": 4.933, "b": 8.512, "c": 4.968, "beta": 109.44}, "sites": [["Li", "2a", 0, 0, 0], ["Li", "2a", 0, 0.3307, 0], ["Li", "2a", 0, 0.6702, 0], ["Ni", "2b", 0, 0.1665, 0.5], ["Co", "2b", 0, 0.8328, 0.5], ["Mn", "2b", 0, 0.499, 0.5], ["O", "4c", 0.2239, 0.6647, 0.7275], ["O", "4c", 0.2473, 0.4908, 0.2763], ["O", "4c", 0.2508, 0.3428, 0.7261]], "relaxed_in": "r²SCAN+D3", "starting_structure": "a calculated one from the Materials Project"}, "values": {"lowest_optical_vibration_at_Γ_in_cm⁻¹": 193, "highest_vibration_at_Γ_without_the_longitudinal_shift_in_cm⁻¹": 616}, "notes_on_the_results": {"notes": ["Optical vibrations at Γ in cm⁻¹, each with the element that has the largest share of its kinetic energy: 193 (63% Ni), 228 (88% Li), 249 (91% Li), 266 (32% Mn), 280 (68% Ni), 283 (61% Ni), 327 (72% Li), 332 (33% Mn), 339 (36% Mn), 358 (80% Li), 364 (89% Li), 394 (53% Li), 394 (65% Li), 407 (61% O), 412 (56% O), 417 (74% O), 428 (65% Li), 455 (51% Li), 463 (87% O), 467 (83% O), 475 (83% O), 490 (85% O), 498 (79% O), 507 (76% O), 508 (73% O), 524 (94% O), 532 (97% O), 537 (95% O), 548 (78% O), 554 (84% O), 577 (99% O), 584 (43% O), 616 (100% O). In a polar crystal these are the transverse frequencies.", "Each element's frequency in cm⁻¹, if one of its atoms moved in every primitive cell, all in step, with the other atoms held, as a root mean square over sites and directions: Li 363, Ni 262, Co 366, Mn 359 and O 481. The root mean square of all the frequencies at Γ, with the three acoustic ones as zero, is 420 cm⁻¹."]}, "run_times": {"this_calculation": ["Our DFT code, r²SCAN+D3 finite-difference Γ-point phonons with their ground state (24 atoms, 80 k-points, spin-polarised): 52 min on 16 vCPUs (AMD EPYC)."]}}